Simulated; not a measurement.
{"material": "NiP on diamond(110)", "family": "contacts to diamond", "design": {"semiconductor": "diamond", "face": "(110)", "contact": "NiP", "termination": null}, "name": "NiP on diamond(110)", "semiconductor": "diamond", "semiconductor_face": "(110)", "contact": "NiP", "contact_structure": "relaxed from COD 1537574", "contact_space_group": "Pbca", "spin": "none, so any magnetic order is left out", "terminating_element": null, "segregated_element": null, "method": "Periodic cells of alternating semiconductor and contact, each with two interfaces and its own orientation of the contact, which takes the strain. The learned potential PET-MAD chose each cell's endings and arrangement. Our DFT code then relaxed all but the semiconductor's middle in r²SCAN (PAW, 480 eV). A barrier joins r²SCAN's Fermi level to the bulk's HSE06 band edges through the electrostatic potential in that middle, with spin–orbit coupling in the valence edge. It and the interface energy are means of the cell's two interfaces. The interface energy is against the bulk semiconductor and the strained contact, whose strain energy is the learned potential's, at the chemical potentials given, which are in the middle of any range that is left free, and against the pure element for any added atoms. That with no reservoir has each cell at the potentials that favour it least, of those that the two crystals allow. A relaxation has settled once its forces are under 0.12 eV/Å and the next step promises under 0.03 eV, or once they are under 0.35 eV/Å and two steps have gained under 0.03 eV.", "check_against_measurements": {"summary": "This method failed its comparison with measurements on such contacts. Against published hole barriers of 38 contacts on bare or terminated diamond, it was 0.62 eV off (root mean square), and 0.31 eV too high on average. The difference between two contacts or terminations was 0.66 eV off, which ties with the 0.67 eV of predicting none. Compounds and interface energies are unchecked. That comparison came before terminated faces were made to keep their order, and a rerun of most of those cases was no better. The calculated gap is 5.30 eV, against a measured 5.47 (as quoted by Baumann and Nemanich, Journal of Applied Physics 83, 2072, 1998). So these values are this method's, and aren't known to be a real contact's.", "properties": {}}, "notes": ["with one cell, the barrier is that of the arrangement found, and another search could give a different one", "every interface is clean and at 0 K; the search lets the outer 3 to 4 Å of each crystal mix, which for a reactive metal can take up most or all of the contact, as that may be only 11 Å thick", "the search is short and can miss the lowest arrangement, and the barriers have no image lowering or band bending", "the k-mesh is shifted to leave out the zone's centre, so states at a band's very edge aren't sampled; a negative barrier means that the Fermi level lies in the band, and its size is rough", "VASP supplied the band edges' small steps from the k-mesh to the true extrema, and the spin–orbit shift"], "electron_barrier_eV": 4.1, "hole_barrier_eV": 1.2, "hse06_band_gap_eV": 5.3, "interface_energy_J_per_m2": 3.22, "interface_energy_with_no_reservoir_J_per_m2": 3.22, "values_are": "means over the cells", "cells_without_a_result": 0, "barrier_standard_error_eV": 0.14, "barrier_standard_error_is": "from the 0.14 eV by which such a contact's cells usually scatter", "chemical_potentials_against_the_elements_eV": {"C": 0.0, "Ni": -0.47, "P": -0.47}, "cells": [{"contact_face": "(101)", "contact_strains_percent": [3.6, -2.1], "area_angstrom2": 53.8, "formula": "C156Ni32P32", "electron_barrier_eV": 4.1, "hole_barrier_eV": 1.2, "interface_energy_J_per_m2": 3.22, "rough_electron_barriers_at_the_semiconductors_upper_and_lower_faces_from_the_field_in_its_middle_eV": [4.04, 4.16], "k_mesh": [4, 4, 1], "largest_force_eV_per_angstrom": 0.205, "relaxation_settled": true, "thickest_mixed_layer_angstrom": 0.0, "contact_atoms": 64, "contact_atoms_over_3.6_angstrom_from_the_semiconductors": 43, "structure_from_the_learned_potential": {"lattice_angstrom": [[0.0, 7.121, 0.0], [-7.553, 0.0, 0.0], [2.526, -1.811, 31.772]], "species": ["P", "P", "Ni", "Ni", "P", "Ni", "Ni", "P", "Ni", "Ni", "Ni", "Ni", "P", "P", "P", "P", "C", "C", "C", "C", "C", "C", "C", "C", "C", "C", "C", "C", "C", "C", "C", "C", "C", "C", "C", "C", "C", "C", "C", "C", "C", "C", "C", "C", "C", "C", "C", "C", "C", "C", "C", "C", "C", "C", "C", "C", "C", "C", "C", "C", "C", "C", "C", "C", "C", "C", "C", "C", "C", "C", "C", "C", "C", "C", "C", "C", "C", "C", "C", "C", "C", "C", "C", "C", "C", "C", "C", "C", "C", "C", "C", "C", "C", "C", "C", "C", "C", "C", "C", "C", "C", "C", "C", "C", "C", "C", "C", "C", "C", "C", "C", "C", "C", "C", "C", "C", "C", "C", "C", "C", "C", "C", "C", "C", "C", "C", "C", "C", "C", "C", "C", "C", "C", "C", "C", "C", "C", "C", "C", "C", "C", "C", "C", "C", "C", "C", "C", "C", "C", "C", "C", "C", "C", "C", "C", "C", "C", "C", "C", "C", "C", "C", "C", "C", "C", "C", "C", "C", "C", "C", "C", "C", "P", "P", "P", "P", "Ni", "Ni", "Ni", "Ni", "P", "Ni", "Ni", "P", "Ni", "Ni", "P", "P", "P", "Ni", "Ni", "P", "P", "Ni", "Ni", "P", "P", "Ni", "Ni", "P", "P", "Ni", "Ni", "P", "P", "Ni", "Ni", "P", "P", "Ni", "Ni", "P", "P", "Ni", "Ni", "P", "P", "Ni", "Ni", "P"], "cartesian_positions_angstrom": [[-1.163, 5.109, -11.074], [-0.679, 1.392, -10.958], [-2.881, 1.618, -10.918], [-6.627, 2.992, -10.774], [-5.494, 5.066, -10.517], [-3.326, 5.076, -10.281], [-7.149, 6.564, -10.31], [-4.994, 1.58, -10.148], [-5.062, 6.807, -8.941], [-1.259, 4.943, -8.897], [-5.043, 3.405, -8.928], [-1.239, 1.152, -8.894], [-7.017, 3.986, -8.212], [-3.115, 4.069, -8.225], [-3.15, 0.429, -8.234], [-6.952, 0.382, -8.19], [-5.036, 2.533, -7.031], [-5.043, 6.066, -7.014], [-1.255, 1.899, -7.006], [-1.257, 5.483, -6.966], [-3.728, 1.731, -6.922], [-6.339, 1.733, -6.904], [-2.549, 2.71, -6.905], [-7.515, 2.704, -6.899], [-3.722, 5.294, -6.884], [-6.35, 5.268, -6.892], [-2.559, 6.288, -6.88], [-7.505, 6.276, -6.875], [-5.039, 7.084, -5.715], [-5.031, 3.524, -5.703], [-1.256, 0.927, -5.692], [-1.255, 4.473, -5.696], [-3.772, 4.427, -5.639], [-6.294, 4.42, -5.64], [-2.517, 3.576, -5.645], [-3.778, 0.872, -5.649], [-2.517, 0.028, -5.638], [-6.291, 0.874, -5.645], [0.005, 3.571, -5.646], [-7.55, 0.02, -5.633], [-5.039, 6.218, -4.416], [-5.031, 2.654, -4.41], [-1.255, 1.789, -4.405], [-1.256, 5.349, -4.411], [-2.51, 6.234, -4.398], [-2.511, 2.668, -4.396], [-6.293, 5.332, -4.396], [-3.78, 5.338, -4.401], [-0.002, 2.671, -4.402], [-3.78, 1.773, -4.402], [-6.285, 1.776, -4.4], [-0.003, 6.237, -4.391], [0.0, 0.0, -3.147], [-1.259, 4.451, -3.147], [0.0, 3.561, -3.147], [-1.259, 0.89, -3.147], [-5.036, 0.0, -3.147], [-6.294, 4.451, -3.147], [-5.036, 3.561, -3.147], [-6.294, 0.89, -3.147], [-2.518, 0.0, -3.147], [-3.777, 4.451, -3.147], [-2.518, 3.561, -3.147], [-3.777, 0.89, -3.147], [-6.294, 1.78, -1.888], [0.0, 6.231, -1.888], [-6.294, 5.341, -1.888], [0.0, 2.67, -1.888], [-3.777, 1.78, -1.888], [-5.036, 6.231, -1.888], [-3.777, 5.341, -1.888], [-5.036, 2.67, -1.888], [-1.259, 1.78, -1.888], [-2.518, 6.231, -1.888], [-1.259, 5.341, -1.888], [-2.518, 2.67, -1.888], [-5.036, 3.561, -0.629], [-6.294, 0.89, -0.629], [-5.036, 0.0, -0.629], [-6.294, 4.451, -0.629], [-2.518, 3.561, -0.629], [-3.777, 0.89, -0.629], [-2.518, 0.0, -0.629], [-3.777, 4.451, -0.629], [0.0, 3.561, -0.629], [-1.259, 0.89, -0.629], [0.0, 0.0, -0.629], [-1.259, 4.451, -0.629], [-3.777, 5.341, 0.629], [-5.036, 2.67, 0.629], [-3.777, 1.78, 0.629], [-5.036, 6.231, 0.629], [-1.259, 5.341, 0.629], [-2.518, 2.67, 0.629], [-1.259, 1.78, 0.629], [-2.518, 6.231, 0.629], [-6.294, 5.341, 0.629], [-7.553, 2.67, 0.629], [-6.294, 1.78, 0.629], [-7.553, 6.231, 0.629], [-2.518, 0.0, 1.888], [-3.777, 4.451, 1.888], [-2.518, 3.561, 1.888], [-3.777, 0.89, 1.888], [0.0, 0.0, 1.888], [-1.259, 4.451, 1.888], [0.0, 3.561, 1.888], [-1.259, 0.89, 1.888], [-5.036, 0.0, 1.888], [-6.294, 4.451, 1.888], [-5.036, 3.561, 1.888], [-6.294, 0.89, 1.888], [-1.259, 1.78, 3.147], [-2.518, 6.231, 3.147], [-1.259, 5.341, 3.147], [-2.518, 2.67, 3.147], [-6.294, 1.78, 3.147], [-7.553, 6.231, 3.147], [-6.294, 5.341, 3.147], [-7.553, 2.67, 3.147], [-3.777, 1.78, 3.147], [-5.036, 6.231, 3.147], [-3.777, 5.341, 3.147], [-5.036, 2.67, 3.147], [-1.256, 0.887, 4.399], [-0.002, 3.564, 4.398], [-7.553, -0.004, 4.396], [-3.779, 4.452, 4.397], [-5.035, 3.559, 4.402], [-5.033, 0.001, 4.401], [-6.293, 0.889, 4.413], [-1.26, 4.454, 4.4], [-3.775, 0.895, 4.406], [-6.29, 4.451, 4.41], [-2.516, 3.566, 4.407], [-2.515, 0.001, 4.413], [-7.542, 2.674, 5.657], [-1.259, 1.776, 5.657], [-5.032, 6.237, 5.66], [-7.537, 6.231, 5.658], [-3.768, 5.332, 5.66], [-5.036, 2.667, 5.655], [-1.263, 5.344, 5.652], [-3.765, 1.778, 5.67], [-6.281, 5.348, 5.678], [-2.514, 2.66, 5.671], [-6.291, 1.791, 5.676], [-2.52, 6.22, 5.678], [-3.778, 4.433, 6.908], [0.013, 3.573, 6.901], [-5.028, 0.023, 6.914], [-1.248, 4.424, 6.902], [-5.031, 3.575, 6.907], [0.008, 0.022, 6.902], [-1.254, 0.875, 6.918], [-3.775, 0.883, 6.92], [-6.288, 4.488, 6.972], [-2.519, 3.519, 6.972], [-6.286, 0.929, 6.967], [-2.519, 7.088, 6.977], [-3.81, 5.298, 8.15], [-4.981, 6.281, 8.158], [-1.203, 5.294, 8.15], [-0.032, 6.28, 8.154], [-0.034, 2.717, 8.16], [-4.994, 2.72, 8.172], [-1.213, 1.734, 8.179], [-3.823, 1.733, 8.192], [-6.28, 5.48, 8.266], [-2.509, 6.086, 8.267], [-6.292, 1.91, 8.262], [-2.515, 2.537, 8.309], [-0.558, 4.003, 9.45], [-0.602, 0.418, 9.479], [-4.377, 4.068, 9.472], [-4.421, 0.436, 9.509], [-6.289, 4.838, 10.149], [-6.299, 1.242, 10.16], [-2.52, 6.78, 10.198], [-2.474, 3.397, 10.217], [-2.575, 1.576, 11.4], [-4.23, 4.812, 11.546], [-0.45, 3.706, 11.682], [-2.106, 5.198, 11.791], [-0.904, 0.176, 11.943], [-4.674, 1.415, 12.146], [-6.851, 1.792, 12.193], [-6.345, 5.08, 12.349], [-4.757, 3.428, 13.204], [-6.486, 7.063, 13.417], [-2.623, 1.39, 13.588], [-1.593, 3.417, 13.656], [-4.292, 6.966, 13.748], [-3.206, 4.977, 13.828], [-6.922, 3.413, 13.926], [-1.077, 6.941, 14.192], [-7.038, 1.442, 15.088], [-1.172, 4.892, 15.3], [-4.857, 3.495, 15.422], [-3.814, 1.454, 15.522], [-6.54, 4.99, 15.658], [-5.488, 7.044, 15.719], [-1.608, 1.321, 15.858], [-3.316, 5.023, 16.098], [-1.729, 3.37, 16.937], [-3.432, 7.063, 17.162], [-7.118, 1.325, 17.303], [-6.054, 3.384, 17.416], [-1.224, 6.907, 17.497], [-0.177, 4.859, 17.65], [-3.871, 3.525, 17.743], [-5.558, 6.939, 17.935], [-3.921, 1.465, 18.794], [-5.662, 5.012, 19.161], [-1.854, 3.409, 19.204], [-0.746, 1.419, 19.299], [-3.453, 4.985, 19.413], [-2.403, 6.984, 19.426], [-6.09, 1.379, 19.551], [-0.29, 4.868, 19.908]]}, "structure_relaxed_in_r2scan": {"lattice_angstrom": [[0.0, 7.121, 0.0], [-7.553, 0.0, 0.0], [2.509, -1.936, 31.686]], "species": ["P", "P", "Ni", "Ni", "P", "Ni", "Ni", "P", "Ni", "Ni", "Ni", "Ni", "P", "P", "P", "P", "C", "C", "C", "C", "C", "C", "C", "C", "C", "C", "C", "C", "C", "C", "C", "C", "C", "C", "C", "C", "C", "C", "C", "C", "C", "C", "C", "C", "C", "C", "C", "C", "C", "C", "C", "C", "C", "C", "C", "C", "C", "C", "C", "C", "C", "C", "C", "C", "C", "C", "C", "C", "C", "C", "C", "C", "C", "C", "C", "C", "C", "C", "C", "C", "C", "C", "C", "C", "C", "C", "C", "C", "C", "C", "C", "C", "C", "C", "C", "C", "C", "C", "C", "C", "C", "C", "C", "C", "C", "C", "C", "C", "C", "C", "C", "C", "C", "C", "C", "C", "C", "C", "C", "C", "C", "C", "C", "C", "C", "C", "C", "C", "C", "C", "C", "C", "C", "C", "C", "C", "C", "C", "C", "C", "C", "C", "C", "C", "C", "C", "C", "C", "C", "C", "C", "C", "C", "C", "C", "C", "C", "C", "C", "C", "C", "C", "C", "C", "C", "C", "C", "C", "C", "C", "C", "C", "P", "P", "P", "P", "Ni", "Ni", "Ni", "Ni", "P", "Ni", "Ni", "P", "Ni", "Ni", "P", "P", "P", "Ni", "Ni", "P", "P", "Ni", "Ni", "P", "P", "Ni", "Ni", "P", "P", "Ni", "Ni", "P", "P", "Ni", "Ni", "P", "P", "Ni", "Ni", "P", "P", "Ni", "Ni", "P", "P", "Ni", "Ni", "P"], "cartesian_positions_angstrom": [[-1.164, 5.164, -11.047], [-0.669, 1.449, -10.955], [-2.867, 1.645, -10.869], [-6.636, 3.043, -10.714], [-5.484, 5.098, -10.509], [-3.322, 5.076, -10.251], [-7.135, 6.61, -10.342], [-4.978, 1.569, -10.134], [-5.072, 6.815, -8.935], [-1.267, 4.971, -8.872], [-5.027, 3.411, -8.902], [-1.229, 1.134, -8.868], [-7.028, 3.984, -8.234], [-3.107, 4.064, -8.213], [-3.171, 0.441, -8.257], [-6.941, 0.386, -8.176], [-5.029, 2.532, -7.029], [-5.046, 6.072, -7.017], [-1.254, 1.903, -7.011], [-1.262, 5.49, -6.969], [-3.726, 1.734, -6.926], [-6.335, 1.735, -6.91], [-2.554, 2.712, -6.914], [-7.51, 2.714, -6.906], [-3.728, 5.295, -6.893], [-6.347, 5.277, -6.891], [-2.568, 6.288, -6.89], [-7.502, 6.271, -6.874], [-5.034, 7.086, -5.711], [-5.034, 3.519, -5.71], [-1.259, 0.926, -5.699], [-1.258, 4.485, -5.7], [-3.778, 4.426, -5.649], [-6.291, 4.419, -5.651], [-2.515, 3.578, -5.654], [-3.776, 0.878, -5.658], [-2.518, 0.027, -5.646], [-6.29, 0.875, -5.648], [-0.001, 3.575, -5.646], [-7.551, 0.021, -5.636], [-5.034, 6.22, -4.42], [-5.035, 2.659, -4.418], [-1.26, 1.79, -4.414], [-1.259, 5.349, -4.413], [-2.513, 6.235, -4.4], [-2.512, 2.674, -4.405], [-6.289, 5.336, -4.404], [-3.78, 5.335, -4.405], [-0.007, 2.674, -4.401], [-3.781, 1.779, -4.405], [-6.289, 1.779, -4.401], [-0.004, 6.235, -4.398], [0.0, 0.0, -3.147], [-1.259, 4.451, -3.147], [0.0, 3.561, -3.147], [-1.259, 0.89, -3.147], [-5.036, 0.0, -3.147], [-6.294, 4.451, -3.147], [-5.036, 3.561, -3.147], [-6.294, 0.89, -3.147], [-2.518, 0.0, -3.147], [-3.777, 4.451, -3.147], [-2.518, 3.561, -3.147], [-3.777, 0.89, -3.147], [-6.294, 1.78, -1.888], [0.0, 6.231, -1.888], [-6.294, 5.341, -1.888], [0.0, 2.67, -1.888], [-3.777, 1.78, -1.888], [-5.036, 6.231, -1.888], [-3.777, 5.341, -1.888], [-5.036, 2.67, -1.888], [-1.259, 1.78, -1.888], [-2.518, 6.231, -1.888], [-1.259, 5.341, -1.888], [-2.518, 2.67, -1.888], [-5.036, 3.561, -0.629], [-6.294, 0.89, -0.629], [-5.036, 0.0, -0.629], [-6.294, 4.451, -0.629], [-2.518, 3.561, -0.629], [-3.777, 0.89, -0.629], [-2.518, 0.0, -0.629], [-3.777, 4.451, -0.629], [0.0, 3.561, -0.629], [-1.259, 0.89, -0.629], [0.0, 0.0, -0.629], [-1.259, 4.451, -0.629], [-3.777, 5.341, 0.629], [-5.036, 2.67, 0.629], [-3.777, 1.78, 0.629], [-5.036, 6.231, 0.629], [-1.259, 5.341, 0.629], [-2.518, 2.67, 0.629], [-1.259, 1.78, 0.629], [-2.518, 6.231, 0.629], [-6.294, 5.341, 0.629], [-7.553, 2.67, 0.629], [-6.294, 1.78, 0.629], [-7.553, 6.231, 0.629], [-2.518, 0.0, 1.888], [-3.777, 4.451, 1.888], [-2.518, 3.561, 1.888], [-3.777, 0.89, 1.888], [0.0, 0.0, 1.888], [-1.259, 4.451, 1.888], [0.0, 3.561, 1.888], [-1.259, 0.89, 1.888], [-5.036, 0.0, 1.888], [-6.294, 4.451, 1.888], [-5.036, 3.561, 1.888], [-6.294, 0.89, 1.888], [-1.259, 1.78, 3.147], [-2.518, 6.231, 3.147], [-1.259, 5.341, 3.147], [-2.518, 2.67, 3.147], [-6.294, 1.78, 3.147], [-7.553, 6.231, 3.147], [-6.294, 5.341, 3.147], [-7.553, 2.67, 3.147], [-3.777, 1.78, 3.147], [-5.036, 6.231, 3.147], [-3.777, 5.341, 3.147], [-5.036, 2.67, 3.147], [-1.262, 0.887, 4.402], [0.0, 3.562, 4.403], [-7.553, 0.001, 4.404], [-3.775, 4.452, 4.403], [-5.034, 3.562, 4.404], [-5.037, 0.001, 4.404], [-6.295, 0.892, 4.41], [-1.258, 4.453, 4.404], [-3.778, 0.89, 4.405], [-6.294, 4.451, 4.409], [-2.516, 3.562, 4.412], [-2.522, -0.001, 4.414], [-7.551, 2.669, 5.655], [-1.268, 1.774, 5.662], [-5.04, 6.233, 5.658], [-7.548, 6.235, 5.66], [-3.773, 5.334, 5.662], [-5.038, 2.67, 5.661], [-1.264, 5.337, 5.664], [-3.77, 1.774, 5.667], [-6.295, 5.35, 5.672], [-2.52, 2.658, 5.678], [-6.294, 1.792, 5.674], [-2.52, 6.219, 5.678], [-3.778, 4.426, 6.903], [-0.002, 3.576, 6.893], [-5.033, 0.026, 6.904], [-1.262, 4.426, 6.904], [-5.04, 3.579, 6.905], [-0.004, 0.021, 6.906], [-1.266, 0.867, 6.909], [-3.773, 0.874, 6.921], [-6.295, 4.486, 6.956], [-2.515, 3.521, 6.965], [-6.293, 0.922, 6.956], [-2.519, 7.081, 6.975], [-3.828, 5.296, 8.146], [-4.998, 6.279, 8.144], [-1.214, 5.282, 8.154], [-0.053, 6.269, 8.147], [-0.051, 2.705, 8.146], [-4.99, 2.716, 8.163], [-1.223, 1.721, 8.17], [-3.822, 1.734, 8.186], [-6.297, 5.474, 8.25], [-2.52, 6.081, 8.265], [-6.295, 1.916, 8.252], [-2.517, 2.535, 8.29], [-0.569, 3.985, 9.431], [-0.618, 0.39, 9.47], [-4.388, 4.058, 9.452], [-4.424, 0.44, 9.5], [-6.292, 4.814, 10.123], [-6.316, 1.231, 10.12], [-2.543, 6.765, 10.191], [-2.482, 3.377, 10.181], [-2.454, 1.602, 11.433], [-4.23, 4.78, 11.517], [-0.438, 3.659, 11.652], [-2.1, 5.126, 11.802], [-0.821, 0.121, 11.862], [-4.6, 1.324, 12.04], [-6.786, 1.732, 12.186], [-6.314, 5.015, 12.327], [-4.725, 3.33, 13.157], [-6.438, 6.991, 13.365], [-2.582, 1.296, 13.561], [-1.581, 3.344, 13.62], [-4.246, 6.886, 13.69], [-3.205, 4.875, 13.79], [-6.904, 3.322, 13.895], [-1.025, 6.87, 14.136], [-7.009, 1.354, 15.049], [-1.167, 4.834, 15.282], [-4.844, 3.409, 15.38], [-3.792, 1.371, 15.489], [-6.524, 4.903, 15.608], [-5.454, 6.949, 15.661], [-1.582, 1.255, 15.822], [-3.316, 4.962, 16.037], [-1.692, 3.285, 16.902], [-3.435, 6.981, 17.128], [-7.124, 1.277, 17.268], [-6.021, 3.308, 17.373], [-1.21, 6.837, 17.451], [-0.15, 4.781, 17.596], [-3.835, 3.456, 17.671], [-5.569, 6.877, 17.881], [-3.902, 1.406, 18.762], [-5.64, 4.949, 19.081], [-1.832, 3.332, 19.159], [-0.741, 1.346, 19.299], [-3.429, 4.905, 19.343], [-2.396, 6.913, 19.367], [-6.079, 1.328, 19.489], [-0.275, 4.776, 19.849]]}}], "run_times": ["structure search with the learned potential PET-MAD, 3 runs (132 to 241 atoms): 870 to 1,519 s each on 16 vCPUs (AMD EPYC).", "r²SCAN relaxation in our DFT code (220 atoms): 494 s on 16 vCPUs (Intel Xeon).", "r²SCAN single point in our DFT code (220 atoms): 955 s on 16 vCPUs (Intel Xeon)."]}